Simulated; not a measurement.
{"formula": "La3NSe3", "space_group": "Pnma", "property": "large polarons", "method": {"name": "r²SCAN+rVV10, by Fröhlich's model and Feynman's solution of it, from the band masses, the Born charges and the vibrations at Γ, with the response to a field in r²SCAN", "program": "dft", "known_error": "In our tests on six simple semiconductors and halides, the electrons' coupling lay within 20% of the value that follows from measurements in five (listed by Devreese, arXiv:cond-mat/0004497) and was half of it in CuCl (whose measured phonon we took from memory), and holes, edges of d or f bands and compounds of Pb, Bi or Po weren't tested."}, "notes": ["Spin–orbit coupling is left out. Where an edge is made of the levels of Se, other than s levels, it can change that carrier's mass severalfold, and the other values change with the mass.", "Masses are in electron masses, at the polar phonons' energy from each band edge, and α is the Fröhlich coupling. The model leaves out short-range forces, which can trap a carrier whatever its α.", "The remaining notes are on the crystal's structure and ground state.", "The gap in r²SCAN+rVV10 is typically 20 to 30% too narrow, by our tests."], "caution": "Some of these results are doubtful; see the notes after them.", "structure": {"cell": {"a": 12.778, "b": 4.253, "c": 13.566}, "sites": [["La", "4c", 0.0322, 0.25, 0.1553], ["La", "4c", 0.0866, 0.25, 0.6288], ["La", "4c", 0.2204, 0.25, 0.8686], ["N", "4c", 0.0531, 0.25, 0.7966], ["Se", "4c", 0.0808, 0.25, 0.3924], ["Se", "4c", 0.2676, 0.25, 0.2001], ["Se", "4c", 0.3621, 0.25, 0.5039]], "relaxed_in": "r²SCAN+rVV10", "starting_structure": "a guess, made by putting other elements into another crystal's structure, and relaxing or resizing it with learned potentials"}, "values": {"electron_frohlich_coupling": 1.49, "electron_polaron_binding_meV": 48, "electron_polaron_mass_m_e": 0.76, "hole_frohlich_coupling": 1.71, "hole_polaron_binding_meV": 56, "hole_polaron_mass_m_e": 1.2, "mean_longitudinal_polar_phonon_meV": 32}, "ground_state": {"method": "r²SCAN+rVV10", "program": "dft", "energy_above_hull_meV_per_atom": 0, "magnetic_order": "none"}, "notes_on_the_results": {"notes": ["ε∞ is 7.00 and ε₀ is 19.4, and 1/ε∞ − 1/ε₀, as a mean over directions, is 0.0912. The longitudinal polar modes that screen most lie between 18 and 60 meV. One mean stands for them only roughly.", "Electrons, at Γ: the conductivity mass is 0.57, and α uses ⟨√m⟩² = 0.58. Summed over the polar modes, α is 1.49, and with a mean phonon of 32 meV the length √(ħ/2mω) is 14.4 Å. The polaron is bound by 48.1 meV, and its mass is 0.76.", "Holes, at Γ: the conductivity mass is 0.83, and α uses ⟨√m⟩² = 0.77. Summed over the polar modes, α is 1.71, and with a mean phonon of 32 meV the length √(ħ/2mω) is 12.4 Å. The polaron is bound by 56.0 meV, and its mass is 1.2. With the band's anisotropy, the coupling adds to the polaron's mass, to first order, as α = 1.93 would in a round band. By direction and band, the masses run from about 0.35 to 1.2 or more, so one mass stands for them only roughly.", "Each band within 0.12 eV of an edge is calculated out to 0.4 Å⁻¹ from it, and interpolated smoothly between the calculated directions. The conductivity mass is from the carriers' mean squared speed in those bands, by Boltzmann's weights. Their kT is set to two fifths of the phonons' energy, so that a parabolic band's current would be carried at that energy.", "For the coupling and the range of masses, a band is taken as a parabola in each direction, which understates α and the polaron's mass where it flattens further out. Where it doesn't reach the phonons' energy, the parabola is fitted where it comes nearest to that, and is rough. In the coupling, a split-off band counts by its Boltzmann factor at 300 K, or is left out if it's over 0.04 eV away and flat in some direction. A polaron's mass is the conductivity mass times the factor that Feynman's whole solution gives for the ellipsoid that best fits its band.", "With so narrow a calculated gap, ε∞ and a light band's mass can be far off, and the polarons' values with them.", "The remaining notes are on the crystal's structure and ground state.", "Learned potentials relaxed some other structures of this formula and put them higher, and DFT didn't calculate them, so one may still be lower."]}, "run_times": {"this_property": ["r²SCAN+rVV10 finite-difference Γ-point phonons with their ground state (28 atoms, 32 k-points): 15 min on 16 vCPUs (Intel Xeon).", "r²SCAN DFPT permittivity and Born charges with their ground state (28 atoms, 32 k-points, further k-points of its own for the field's response): 2.5 min on 16 vCPUs (Intel Xeon).", "r²SCAN+rVV10 single point with band energies (28 atoms, 12 k-points, bands at 56 k-points): 68 s on 16 vCPUs (Intel Xeon).", "Together these used 5.0 vCPU-hours."]}}